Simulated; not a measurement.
{"formula": "NaCdVO4", "space_group": "Cmcm", "property": "phonon spectrum", "method": {"name": "harmonic phonons by finite displacements in r²SCAN", "program": "The DFT code for the forces and phonopy 4.13 for the interpolation, with our own scripts for the force constants and sums", "known_error": "In our tests of r²SCAN on insulators without moments, the highest optical frequency at Γ, without any longitudinal shift, was typically 1.3% from the measured one (91 crystals) and the entropy at 298 K 1.2% (62), with nine in ten within about 6 and 4%, but one soft polar mode was 30% too low."}, "notes": ["The force constants are from frozen waves at 6 distinct wavevectors, on a superlattice that is at least 10 Å across.", "The LO–TO splitting is from Born charges and ε∞ found by perturbation theory with r²SCAN.", "The optical frequencies at Γ are without the shift of the longitudinal modes.", "The sums over the modes are given whether or not the crystal survives to each temperature, and leave out anharmonicity and thermal expansion.", "An instability between the calculated wavevectors could be missed, as could a weak one to a uniform strain.", "The Debye temperature is that of a Debye spectrum with the same mean frequency, and can lie far from the usual one, which rests on the sound waves.", "The dispersion's lines are in the reciprocal axes of the conventional cell, and run from Γ up to the wave that doubles the primitive cell. A point with * is interpolated, which is least sure for the lowest branches, and can make a real mode imaginary. At ζ = 0 the longitudinal modes have their shift for that direction.", "Wavevectors q are in the reciprocal axes of the conventional cell. After ≡ comes the shortest equivalent one.", "The remaining notes are on the crystal's structure and ground state.", "In a chromate or an alkali metal's vanadate, the gap in r²SCAN can be too wide, as four were by 15 to 23% in our tests."], "caution": "The crystal's structure or ground state is in some doubt; see the notes after the results.", "structure": {"cell": {"a": 5.828, "b": 9.129, "c": 7.034}, "sites": [["Na", "4c", 0, 0.3174, 0.25], ["Cd", "4a", 0, 0, 0], ["V", "4c", 0, 0.6498, 0.25], ["O", "8f", 0, 0.2423, 0.5562], ["O", "8g", 0.242, 0.5373, 0.25]], "relaxed_in": "r²SCAN", "starting_structure": "a calculated one from the Materials Project"}, "values": {"has_imaginary_modes": false, "highest_frequency_cm-1": 960, "optical_frequencies_at_gamma_cm-1": [58, 76, 77, 88, 99, 124, 136, 144, 149, 160, 161, 162, 185, 193, 195, 198, 208, 248, 268, 310, 333, 337, 339, 348, 349, 370, 376, 379, 392, 416, 416, 713, 736, 773, 779, 848, 886, 892, 900], "highest_longitudinal_frequency_at_gamma_cm-1": 960, "frequencies_at_zone_boundary_cm-1": {"q = (1, 0, 0) ≡ (0, 1, 0)": [42, 58, 74, 78, 84, 98, 100, 107, 110, 114, 127, 143, 153, 160, 182, 183, 188, 190, 204, 221, 247, 260, 302, 306, 315, 317, 349, 368, 373, 378, 392, 405, 423, 448, 722, 746, 821, 826, 860, 882, 897, 948], "q = (1, 0, 1/2) ≡ (0, 1, 1/2)": [42, 42, 91, 91, 94, 94, 118, 118, 132, 132, 142, 142, 168, 168, 185, 185, 196, 196, 216, 216, 241, 241, 263, 263, 328, 328, 356, 356, 374, 374, 413, 413, 424, 424, 734, 734, 822, 822, 884, 884, 914, 914], "q = (0, 0, 1/2)": [49, 49, 65, 65, 88, 88, 113, 113, 116, 116, 164, 164, 172, 172, 190, 190, 205, 205, 214, 214, 227, 227, 309, 309, 326, 326, 351, 351, 366, 366, 403, 403, 425, 425, 724, 724, 773, 773, 886, 886, 926, 926], "q = (1/2, 1/2, 0)": [65, 69, 75, 77, 81, 92, 102, 117, 120, 122, 132, 145, 168, 173, 192, 193, 194, 225, 227, 228, 233, 250, 299, 316, 330, 346, 346, 347, 352, 363, 404, 408, 412, 421, 746, 767, 775, 837, 868, 872, 896, 923], "q = (1/2, 1/2, 1/2)": [71, 71, 96, 96, 103, 103, 111, 111, 134, 134, 154, 154, 175, 175, 187, 187, 215, 215, 226, 226, 237, 237, 271, 271, 338, 338, 352, 352, 362, 362, 406, 406, 416, 416, 754, 754, 798, 798, 883, 883, 907, 907]}, "dispersion_cm-1": {"(ζ, 0, 0)": {"ζ = 0": [0, 0, 0, 76, 77, 88, 99, 99, 126, 136, 144, 149, 160, 161, 162, 193, 195, 198, 208, 243, 248, 268, 310, 333, 337, 339, 348, 349, 370, 376, 379, 392, 415, 416, 713, 773, 779, 848, 870, 886, 892, 900], "ζ = 1/2*": [55, 68, 77, 79, 86, 94, 98, 106, 124, 124, 135, 145, 169, 190, 191, 195, 209, 215, 223, 228, 230, 238, 302, 305, 338, 343, 346, 352, 353, 369, 384, 407, 418, 422, 757, 771, 774, 841, 865, 875, 892, 915], "ζ = 1": [42, 58, 74, 78, 84, 98, 100, 107, 110, 114, 127, 143, 153, 160, 182, 183, 188, 190, 204, 221, 247, 260, 302, 306, 315, 317, 349, 368, 373, 378, 392, 405, 423, 448, 722, 746, 821, 826, 860, 882, 897, 948]}, "(0, ζ, 0)": {"ζ = 0": [0, 0, 0, 58, 76, 77, 88, 99, 124, 136, 144, 149, 160, 162, 168, 185, 193, 195, 198, 248, 260, 268, 310, 333, 337, 339, 348, 349, 370, 376, 379, 392, 415, 429, 713, 736, 773, 828, 848, 886, 892, 960], "ζ = 1/2*": [23, 50, 66, 68, 81, 82, 86, 110, 124, 125, 136, 147, 152, 154, 165, 183, 188, 203, 217, 227, 245, 265, 302, 318, 321, 330, 358, 362, 368, 376, 380, 404, 427, 431, 716, 742, 795, 830, 854, 887, 892, 954], "ζ = 1": [42, 58, 74, 78, 84, 98, 100, 107, 110, 114, 127, 143, 153, 160, 182, 183, 188, 190, 204, 221, 247, 260, 302, 306, 315, 317, 349, 368, 373, 378, 392, 405, 423, 448, 722, 746, 821, 826, 860, 882, 897, 948]}, "(0, 0, ζ)": {"ζ = 0": [0, 0, 0, 58, 76, 77, 88, 103, 124, 142, 144, 149, 160, 161, 162, 185, 193, 195, 198, 208, 268, 289, 310, 333, 337, 339, 348, 349, 370, 376, 379, 405, 415, 416, 713, 736, 773, 779, 886, 892, 900, 940], "ζ = 1/4*": [29, 33, 65, 65, 66, 93, 99, 113, 122, 126, 154, 155, 157, 164, 176, 188, 193, 199, 203, 206, 255, 274, 303, 323, 325, 339, 349, 354, 361, 371, 393, 405, 421, 421, 716, 732, 773, 777, 886, 888, 911, 937], "ζ = 1/2": [49, 49, 65, 65, 88, 88, 113, 113, 116, 116, 164, 164, 172, 172, 190, 190, 205, 205, 214, 214, 227, 227, 309, 309, 326, 326, 351, 351, 366, 366, 403, 403, 425, 425, 724, 724, 773, 773, 886, 886, 926, 926]}}, "density_of_states": {"bin_width_cm-1": 50, "percent_of_modes": [1, 13, 13, 12, 11, 5, 7, 10, 8, 0, 0, 0, 0, 0, 3, 4, 3, 6, 3, 0]}, "mean_frequency_cm-1": 340, "mean_frequency_by_element_cm-1": {"Na": 174, "Cd": 124, "V": 421, "O": 415}, "debye_temperature_of_the_mean_frequency_K": 652, "widest_gap_cm-1": 265, "branch_groups": [{"branches": 34, "range_cm-1": [0, 448], "kinetic_energy_percent": {"O": 53, "Cd": 18, "Na": 18, "V": 12}}, {"branches": 8, "range_cm-1": [713, 960], "kinetic_energy_percent": {"O": 75, "V": 25}}], "zero_point_energy_meV_per_atom": 63.2, "vibrational_free_energy_meV_per_atom": {"50 K": 63, "100 K": 61, "200 K": 48, "298 K": 28, "600 K": -71, "1000 K": -258}, "vibrational_entropy_J_per_K_mol_atoms": {"50 K": 2.1, "100 K": 7.1, "200 K": 16.3, "298 K": 23.5, "600 K": 38.5, "1000 K": 50.6}, "isochoric_heat_capacity_J_per_K_mol_atoms": {"50 K": 4.4, "100 K": 10.1, "200 K": 16.4, "298 K": 19.4, "600 K": 23.0, "1000 K": 24.2}, "isochoric_specific_heat_at_298_K_J_per_g_K": 0.544, "mean_on_site_force_constant_N_per_m": {"Na": 51, "Cd": 130, "V": 804, "O": 228}, "rms_displacement_along_one_axis_at_298_K_Å": {"Na": 0.157, "Cd": 0.092, "V": 0.078, "O": 0.11}, "rms_displacement_along_one_axis_at_0_K_Å": {"Na": 0.075, "Cd": 0.039, "V": 0.039, "O": 0.064}, "rms_displacement_by_axis_at_298_K_Å": {"Na": {"a": 0.219, "b": 0.12, "c": 0.111}, "Cd": {"a": 0.105, "b": 0.089, "c": 0.083}, "V": {"a": 0.076, "b": 0.078, "c": 0.08}, "O": {"a": 0.119, "b": 0.109, "c": 0.101}}}, "ground_state": {"method": "r²SCAN", "program": "dft", "energy_above_hull_meV_per_atom": 0, "magnetic_order": "none"}, "notes_on_the_results": {"notes": ["The zone's boundary is listed only where a wave doubles the cell. The softest mode there has 49% of its kinetic energy on Cd, 34% on Na and 15% on O, and moves the atoms mostly along a. Na moves furthest.", "The remaining notes are on the crystal's structure and ground state.", "Learned potentials relaxed some other structures of this formula and put them higher, and DFT didn't calculate them, so one may still be lower."]}, "run_times": {"this_property": ["r²SCAN single point, 17 runs (14 atoms, 64 k-points): 17 to 28 s each on 4 vCPUs (AMD EPYC), summing to 6.1 min.", "r²SCAN single point, 47 runs (28 atoms, 32 k-points): 9 to 25 s each on 16 vCPUs, summing to 12 min.", "r²SCAN DFPT permittivity and Born charges with their ground state (14 atoms, 48 k-points, further k-points of its own for the field's response): 14 s on 16 vCPUs (AMD EPYC).", "phonopy, phonon spectrum and thermal properties from given force constants (14 atoms): 3 s on 4 vCPUs (AMD EPYC).", "phonopy, phonon density of states from given force constants (14 atoms): 2 s on 4 vCPUs (AMD EPYC).", "phonopy, phonon dispersion from given force constants (14 atoms): 1 s on 4 vCPUs (AMD EPYC).", "Together these used 3.6 vCPU-hours."]}}